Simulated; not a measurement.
{"formula": "Co2MnAl", "space_group": "Fm-3m", "property": "surface energy and work function", "of": {"face": "(1 1 1)", "terminations": ["half a plane of Co, with Al at 0.82 Å beneath it as cut", "half a plane of Co, with Mn at 0.82 Å beneath it as cut"]}, "method": {"name": "r²SCAN on a slab", "program": "dft", "known_error": "In our r²SCAN tests on four faces of Fe and Ni, work functions were 0.25 to 1.0 eV too low, and Fe's mean surface energy matched measurement; other magnets' are untested."}, "notes": ["The slab was started in the crystal's magnetic order, and no other was tried at the face.", "The surface stress is rough: in our test on one face of a metal, it went from 0.8 to 1.9 N/m with the mesh and the thickness.", "The moments are sizes, for each element's outermost atoms, however deep those lie. Each is within a sphere whose radius is about 0.4 of its atom's shortest bond, so a change in that bond at the face changes the value by that alone.", "The cut leaves half of one plane on each side, and a face that ends in a whole plane can have very different values.", "The cut breaks 21.6 Co–Al (2.45 Å), 21.6 Co–Co (2.83 Å), 21.6 Co–Mn (2.45 Å) and 21.6 Mn–Al (2.83 Å) bonds per nm², for the two new faces together.", "The slab's two sides differ, so its energy and stress are their means, and any pair of numbers is in the order of the terminations.", "The slab is bare and stoichiometric. A learned potential (PET-OMat) chose its cut and starting positions, from which r²SCAN relaxed it, with its middle held. A reconstruction may have been missed, and no other thickness was tried.", "The remaining notes are on the crystal's structure and ground state.", "r²SCAN can give a metal moments that are too large, or that the real one lacks, and can choose the wrong order."], "values": {"mean_surface_energy_J_per_m2": 2.65, "work_function_eV": [4.27, 4.1], "mean_tensile_surface_stress_averaged_over_directions_N_per_m": 0.3, "outer_atoms_move_out_from_slab_middle_A": [{"Co": -0.23}, {"Co": -0.03}], "moment_within_spheres_of_topmost_atoms_μB": [{"Co": 1.81, "Mn": 2.98}, {"Co": 1.77, "Mn": 3.54}], "their_moment_within_spheres_in_the_crystal_μB": [{"Co": 0.85, "Mn": 2.86}, {"Co": 0.85, "Mn": 2.86}]}, "structure": {"cell": {"a": 5.661}, "sites": [["Co", "8c", 0.25, 0.25, 0.25], ["Mn", "4a", 0, 0, 0], ["Al", "4b", 0.5, 0.5, 0.5]], "relaxed_in": "r²SCAN", "starting_structure": "a calculated one from the Materials Project", "slab": {"atoms": 32, "thickness_A": 13.1, "surface_cell": {"a": 4.0, "b": 6.93, "gamma": 90.0}}}, "ground_state": {"method": "r²SCAN", "program": "dft", "energy_above_hull_meV_per_atom": 0, "magnetic_order": "ferromagnetic"}, "notes_on_the_results": {"notes": ["Another cut of this face gives 2.65 J/m², as the mean of its two sides.", "Another cut of this face gives 2.7 J/m²."]}, "run_times": {"this_property": ["The learned potential PET-OMat, first guess at the structure, which DFT may not use (4 atoms): 8 s on 4 vCPUs (AMD EPYC).", "The learned potential PET-OMat, screening and relaxations of candidate slabs, 3 runs (at most 96 atoms): from 31 s (1 face) to 63 s (7 faces) on 16 vCPUs (AMD EPYC), summing to 2.1 min.", "r²SCAN relaxation in a fixed cell, 5 runs (spin-polarised, cell with vacuum): from 92 s (16 atoms, 81 k-points, 5 steps) to 23 min (32 atoms, 54 k-points, 7 steps) on 16 vCPUs, summing to 39 min.", "r²SCAN single point, 6 runs (spin-polarised): from 44 s (16 atoms, 196 k-points, cell with vacuum) to 6.5 min (32 atoms, 112 k-points, cell with vacuum) on 16 vCPUs (AMD EPYC), summing to 19 min.", "r²SCAN single point, 3 runs (4 atoms, spin-polarised): from 97 s (3,920 k-points) to 3.2 min (4,620 k-points) on 4 vCPUs (AMD EPYC), summing to 7.0 min.", "Together these used 16 vCPU-hours.", "These runs were for 5 cuts of its faces together."]}}